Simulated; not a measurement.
{"formula": "HgFe2Br8", "space_group": "C2/m", "property": "effective masses", "method": {"name": "r²SCAN+U+rVV10 without spin–orbit coupling or phonons, as the bare bands' conductivity masses, averaged over each edge's carriers at 300 K", "program": "The DFT code and BoltzTraP2 26.3.1"}, "notes": ["A carrier's mass is the harmonic mean over directions.", "The distance to the next band is the least at one k-point, among the states within 0.1 eV of the edge.", "Spin–orbit coupling on its heavy atoms can change the masses markedly.", "The moments are held in their order, which a real crystal may have lost at 300 K. Another order, even of nearly the same energy, can halve or double a heavy mass.", "Values are capped at 50 mₑ. A heavier mass is only rough, and the interpolation's noise can make it far too light.", "These masses can depend strongly on the U, and with the same U two codes differed by a quarter in one of our tests. Real carriers in such a crystal may hop as small polarons, which are left out.", "The remaining notes are on the crystal's structure and ground state.", "In our tests on five chlorides and bromides, the gap in r²SCAN with a U was up to 1.5 eV too narrow.", "r²SCAN+U+rVV10 can choose the wrong magnetic order, or give one to a crystal that really has none."], "caution": "Some of these results are doubtful; see the notes after them.", "structure": {"cell": {"a": 13.667, "b": 7.838, "c": 6.429, "beta": 93.15}, "sites": [["Hg", "2a", 0, 0, 0], ["Fe", "4i", 0.1771, 0, 0.6254], ["Br", "4i", 0.1781, 0, 0.2577], ["Br", "4i", 0.338, 0, 0.7494], ["Br", "8j", 0.088, 0.2401, 0.7477]], "relaxed_in": "r²SCAN+U+rVV10 (U = 2.5 eV on Fe)", "starting_structure": "a calculated one from the Open Quantum Materials Database"}, "values": {"electron_mass_mₑ": 8.0, "electron_masses_by_direction_mₑ": {"along c": 2.8, "along b": "over 50", "normal to the bc plane": "over 50"}, "electron_density_of_states_mass_mₑ": 8.5, "effective_density_of_conduction_states_at_300_K_per_cm3": 6.2e+20, "distance_to_the_next_conduction_band_of_its_spin_eV": 0.11, "hole_mass_mₑ": 3.4, "hole_masses_by_direction_mₑ": {"along a": 2.5, "along b": 3.0, "normal to the ab plane": 6.4}, "hole_density_of_states_mass_mₑ": 3.0, "effective_density_of_valence_states_at_300_K_per_cm3": 1.3e+20, "distance_to_the_next_valence_band_of_its_spin_eV": 0.01}, "ground_state": {"method": "r²SCAN+U+rVV10", "program": "dft", "energy_above_hull_meV_per_atom": 58, "magnetic_order": "antiferromagnetic"}, "notes_on_the_results": {"notes": ["Electrons: 2.76 mₑ along c, 95 along b and 1100 normal to the bc plane, with a harmonic mean of 8.03. Their density-of-states mass, with all bands and valleys, is 8.50 mₑ. At the edge's own wavevector, the next band of its spin lies 0.30 eV higher. Among the states within 0.1 eV of the edge, that vertical distance falls to about 0.11 eV.", "The magnetic cell is twice as large as the crystal's primitive cell. That folds the bands, so the next band can be the same one, brought from another wavevector.", "The remaining notes are on the crystal's structure and ground state.", "The crystal's relaxation moved far from the starting structure."], "on_the_method": {"known_error": "We have no test on magnets or on bands as narrow as its electrons' and holes', whose masses depend strongly on the functional and the U, and whose real carriers often hop as small polarons."}}, "run_times": {"this_property": ["r²SCAN+U+rVV10 single point with band energies, 5 runs (22 atoms, 60 k-points, spin-polarised): from 29 s (bands at 28 k-points) to 3.5 min (bands at 260 k-points) on 16 vCPUs (Intel Xeon), summing to 11 min.", "BoltzTraP2, band interpolation and Boltzmann transport (22 atoms, 40 bands, 449 irreducible k-points): 8 s on 4 vCPUs (Intel Xeon).", "Together these used 2.9 vCPU-hours."]}}